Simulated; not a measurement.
{"formula": "CsHfHTe2", "space_group": "P2_1/m", "property": "relaxed structure and formation energy", "method": {"name": "r²SCAN+rVV10", "program": "dft"}, "notes": ["A learned potential took the relaxation's first steps, and DFT finished it. No distortion of lower symmetry was looked for, except any that an order of spins or orbitals brings, so the crystal may be unstable against one.", "The values with spin–orbit coupling rest on a further run, with no atom moved. All the others leave it out.", "The hull is built from a list of measured and predicted phases of these elements, in the same method. Most of those were relaxed by a learned potential and then loosely by DFT, which in a few left the potential's cell as it was.", "In our tests the cohesive energies of 22 transition metals missed by 0.4 eV per atom on average, and a compound carries its elements' errors in proportion.", "The formation energy leaves out zero-point energy, which matters with so much hydrogen.", "A label such as Te1 counts that element's sites, in the structure's order.", "The formation energy is relative to bcc Cs, hcp Hf, H₂ molecules and trigonal Te.", "Our list of phases has no other structure of this formula, so none was compared.", "Without spin–orbit coupling, a narrow gap in r²SCAN+rVV10 of a compound of Sb, Te, Hg or Tl can be too wide as well as too narrow.", "With spin–orbit coupling a gap in r²SCAN+rVV10 is usually too narrow, so it needn't be nearer the real one than the gap without."], "values": {"formation_energy_eV_per_atom": -0.944, "energy_above_hull_meV_per_atom": 41, "cohesive_energy_eV_per_atom": 3.91, "band_gap_eV": 1.11, "gap_is_direct": false, "least_direct_gap_eV": 1.13, "density_g_per_cm3": 5.99, "volume_Å3_per_atom": 31.47, "magnetic_order": "none", "formation_energy_with_spin_orbit_eV_per_atom": -0.94, "band_gap_with_spin_orbit_eV": 0.99, "least_direct_gap_with_spin_orbit_eV": 1.01, "dimensions_of_bonding": 3, "is_polar": false, "nearest_neighbours_Å": {"Hf–H": 1.86, "Cs–H": 2.83, "Hf–Te": 2.84}, "neighbours": {"Cs": "2 H at 2.83 Å (94° apart) and 6 Te (2 at 3.86, 3 at 3.89 and 1 at 3.94 Å) [1 more Te at 4.10 Å]", "Hf": "1 H at 1.86 Å and 5 Te (2 at 2.84, 1 at 2.91 and 2 at 2.94 Å) [HfHTe₅ octahedron, angles 79 to 100°]", "H": "1 Hf at 1.86 Å and 2 Cs at 2.83 Å", "Te1": "2 Hf at 2.84 Å (93° apart) and 3 Cs (2 at 3.86 and 1 at 3.89 Å)", "Te2": "3 Hf (1 at 2.91 and 2 at 2.94 Å) and 3 Cs (2 at 3.89 and 1 at 3.94 Å)"}, "lowest_mixture_of_other_formulas": [{"formula": "Cs2HfTe3", "space_group": "Cmcm", "share_of_atoms": 0.6, "formation_energy_eV_per_atom": -1.227, "structure_is_from": "Alexandria"}, {"formula": "HfH2Te", "space_group": "R3m", "share_of_atoms": 0.4, "formation_energy_eV_per_atom": -0.621, "structure_is_from": "Alexandria"}], "energy_above_that_mixture_meV_per_atom": 41}, "structure": {"cell": {"a": 7.908, "b": 4.122, "c": 10.139, "beta": 107.83}, "sites": [["Cs", "2e", 0.1583, 0.25, 0.303], ["Hf", "2e", 0.3447, 0.25, 0.8346], ["H", "2e", 0.0972, 0.25, 0.7816], ["Te", "2e", 0.6674, 0.25, 0.3604], ["Te", "2e", 0.724, 0.25, 0.9818]], "relaxed_in": "r²SCAN+rVV10", "before_relaxation": {"source": "a calculated one from the Alexandria database", "space_group": "P2_1/m", "cell": {"a": 8.12, "b": 4.15, "c": 10.351, "beta": 108.84}, "sites": [["Cs", "2e", 0.1558, 0.25, 0.3008], ["Hf", "2e", 0.3458, 0.25, 0.8359], ["H", "2e", 0.1005, 0.25, 0.7834], ["Te", "2e", 0.668, 0.25, 0.3562], ["Te", "2e", 0.7189, 0.25, 0.9833]]}}, "notes_on_the_results": {"notes": ["Through its 1 H and 5 Te, Hf shares edges with 4 Hf. That count leaves out Cs.", "No moments survive from a start with parallel spins.", "The band gap is indirect, from the zone-boundary point k = (0, 0, 0.5) to the zone-boundary point k = (0.5, 0, 0). The least direct gap lies at the zone-boundary point k = (0, 0, 0.5). Here k is in the reciprocal axes of the conventional cell."], "on_the_method": {"known_error": "On compounds with a large volume per atom in our tests, it missed measured formation enthalpies by 0.06 eV per atom and volumes by 1.7% on average. Its competing phases and elements may have used any of our builds. Put on one zero, their energies agreed within 0.13 meV per atom in nine of ten, but about one magnetic run in fifty ended in another state."}}, "run_times": {"relaxation_and_ground_state": ["The learned potential PET-MAD, first guess at the structure, which DFT may not use (10 atoms): 17 s on 4 vCPUs (AMD EPYC).", "r²SCAN+rVV10 single point, 3 runs (10 atoms): from 11 s (18 k-points) to 30 s (120 k-points) on 4 vCPUs (Intel Xeon), summing to 67 s.", "r²SCAN+rVV10 relaxation (10 atoms, 32 k-points, 7 steps): 10 s on 16 vCPUs (Intel Xeon).", "r²SCAN+rVV10 single point with band energies (10 atoms, 32 k-points, bands at 89 k-points): 15 s on 16 vCPUs (Intel Xeon).", "r²SCAN+rVV10 single point with band energies (10 atoms, 32 k-points, bands at 31 k-points): 27 s on 4 vCPUs (Intel Xeon).", "r²SCAN+rVV10+SOC single point with band energies, 2 runs (10 atoms, 18 k-points): 13 s (bands at 11 k-points) and 22 s (with a search for the band edges over many further k-points) on 16 vCPUs (Intel Xeon).", "Together these used 23 vCPU-minutes."]}}